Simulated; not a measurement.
{"formula": "SrYB12", "space_group": "P4/mmm", "property": "Bader charges", "method": {"name": "r²SCAN, with Bader's analysis of the density", "program": "our DFT code", "known_error": "In our tests on over 100 crystals, our DFT code's and VASP's mean charges of an element differed by 0.01 e in the median, and by about 0.3 e at most, in perchlorates, where our DFT code's match a calculation with all the electrons."}, "notes": ["Sites are numbered by element in the order of the structure's list, and are given only where an element's atoms differ by 0.05 e or more.", "A Bader charge is not an oxidation state: in a salt it's usually smaller, and in an alloy it also counts how the atoms share the space.", "Our own script averages the atoms' charges, and gives any maximum of the density on a bond between two like atoms of a non-metal or metalloid to those atoms.", "Electrons between the atoms, as in an electride, count as an atom's unless the density has a maximum there."], "structure": {"cell": {"a": 4.132, "c": 8.275}, "sites": [["Sr", "1a", 0, 0, 0], ["Y", "1b", 0, 0, 0.5], ["B", "2h", 0.5, 0.5, 0.1023], ["B", "2h", 0.5, 0.5, 0.4013], ["B", "8t", 0.2007, 0.5, 0.2533]], "relaxed_in": "r²SCAN", "starting_structure": "a calculated one, made by putting other elements into a structure from the Materials Project or the Crystallography Open Database and relaxing it with the learned potential PET-OMat"}, "values": {"mean_charges_e": {"Sr": 1.51, "Y": 1.96, "B": -0.29}, "charges_of_unlike_sites_e": {"B1": -0.22, "B2": -0.36, "B3": -0.29}, "mean_basin_volumes_Å3": {"Sr": 16.4, "Y": 15.3, "B": 9.1}}, "ground_state": {"method": "r²SCAN", "program": "our DFT code", "energy_above_hull_meV_per_atom": 0, "magnetic_order": "none"}, "run_times": {"this_property": ["Our DFT code, r²SCAN single point with Bader charges (14 atoms, 576 k-points): 19 s on 4 vCPUs (AMD EPYC)."]}}